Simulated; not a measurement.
{"formula": "ScPdSb", "space_group": "F-43m", "property": "point defect", "of": {"defect": "N on Sb's site"}, "method": {"name": "HSE06 supercell at one k-point, with the atoms held where r²SCAN left them after a search in PBEsol, and corrected for its size", "program": "VASP 6.6.1, with our DFT code for the band gap and the permittivities, our DFT code for the step to the valence-band top, and pydefect 0.10.1 for the correction", "known_error": "This sort of defect wasn't checked systematically, but donors' levels deeper than 0.1 eV were 0.3 eV from measured ones on average, and anion vacancies' 0.5 eV. Any check of this hybrid's levels against measurement, here or in the notes, used r²SCAN's step from the supercell's highest filled level to the valence-band top. None was repeated with the hybrid's own step, which is used here. That step is calculated in our DFT code, and is taken to be the same in VASP."}, "notes": ["An electron that might trap itself beside it wasn't sought. Only the nearest neighbours are listed, so longer bonds may be left out."], "caution": "Some of these results are doubtful; see the notes after them.", "values": {"host_band_gap_eV": 0.47, "stable_charges": [0, -1, -2], "further_charges_may_be_stable": true, "transition_levels": [{"charges": "0/-1", "above_valence_band_eV": null, "below_conduction_band_eV": null}, {"charges": "-1/-2", "above_valence_band_eV": 0.24, "below_conduction_band_eV": 0.23}]}, "structure": {"cell": {"a": 6.342}, "sites": [["Sc", "4a", 0, 0, 0], ["Pd", "4c", 0.25, 0.25, 0.25], ["Sb", "4b", 0.5, 0.5, 0.5]], "relaxed_in": "r²SCAN", "starting_structure": "a calculated one from the Materials Project"}, "ground_state": {"method": "r²SCAN", "program": "our DFT code", "energy_above_hull_meV_per_atom": 0, "magnetic_order": "none"}, "notes_on_the_results": {"notes": ["Charges from +2 to −2 were calculated, in a supercell of 48 atoms whose images lie 11.0 Å apart. There, at one mean-value k-point, away from Γ, VASP relaxed 21 defect structures with PBEsol, and then, with r²SCAN, the best at each charge that the defect held. A relaxation stops, often at its first step in the second functional, once it is predicted to gain under 4 meV more in the first or 8 meV in the second, and that gain is counted. One that runs out of steps may have up to 50 meV left. The size correction (after Kumagai and Oba) uses a static permittivity of 19.4.", "VASP then ran HSE06 on three of the defect's structures and on the perfect cell, with the atoms held. Those are the states that were stable in r²SCAN or might become so, and the hybrid hasn't tested any other charge. The valence-band top is the perfect cell's highest level, moved by HSE06's own step from its k-point to the true top, and the gap of 0.5 eV is HSE06's by our DFT code. These values leave out spin–orbit coupling, which narrows the ground state's gap by 0.06 eV. The step from the perfect cell's highest filled level to the valence-band top is 0.63 eV, by two HSE06 runs in our DFT code on r²SCAN's structures: the perfect supercell at its one k-point, and the crystal's own cell on a k-mesh. Having only one k-point shifts that level, usually downwards through the exact exchange, and counting the step from it cancels that error.", "As the Fermi level rises through the gap, the defect's charge goes from 0 to −1, then −2. (0/−1) isn't settled: at a charge of 0, a further hole may well be held like the one before it, but this method can't show by how much. (−1/−2) lies 0.24 eV above the valence-band top and 0.23 eV below the conduction-band bottom. It isn't known whether the defect can turn positive.", "Counting from the valence-band top, the study from r²SCAN's energies, in the same gap, has (0/−1) not settled; (−1/−2) at 0.22 eV.", "At a charge of −1, with one unpaired electron and 63% of the atoms' spin on four Sc and one Pd, it has 3 Sc at 2.04 to 2.12 Å and 1 Pd at 2.37 Å, where Sb had 4 Pd at 2.75 Å and 6 Sc at 3.17 Å (of which 3 Sc are now 3.92 to 4.30 Å away and 3 Pd are now 3.12 to 4.16 Å away), and lies 1.4 Å off the site, and one Sc atom has moved 0.9 Å towards the defect's site. At a charge of −2, it has 3 Sc at 2.01 to 2.11 Å and 1 Pd at 2.34 Å, where Sb had 4 Pd at 2.75 Å and 6 Sc at 3.17 Å (of which 3 Sc are now 3.90 to 4.35 Å away and 3 Pd are now 3.17 to 4.21 Å away), and lies 1.5 Å off the site, and one Sc atom has moved 1.0 Å towards the defect's site.", "That near the conduction-band bottom, and at so high a charge, (−1/−2) may not lie in the gap at all, given the error of the correction for the cell's size.", "These further numbers aren't settled. By HSE06's own states, at 0, −1 and −2, (0/−1) lies 0.01 eV inside the valence band.", "The remaining notes are on the crystal's structure and ground state.", "Without spin–orbit coupling, a narrow gap in r²SCAN of a compound of Sb, Te, Hg or Tl can be too wide as well as too narrow."]}, "run_times": {"this_property": ["Our DFT code, r²SCAN single point (3 atoms, 5×5×5 k-mesh): 5 s on 4 vCPUs (AMD EPYC).", "Our DFT code, HSE06 single point with band energies (3 atoms, 6×6×6 k-mesh, bands at 1 k-point): 17 s on 16 vCPUs (AMD EPYC).", "Our DFT code, r²SCAN single point with band energies (3 atoms, 7×7×7 k-mesh, bands at 4 k-points): 6 s on 4 vCPUs (AMD EPYC).", "Our DFT code, r²SCAN DFPT Γ-point phonons, permittivity and Born charges with their ground state (3 atoms, 7×7×7 k-mesh, further k-points of its own for the field's response): 25 s on 4 vCPUs (AMD EPYC).", "pydefect, finite-size charge corrections, 24 runs: 2 to 3 s each on 4 vCPUs, summing to 51 s.", "Our DFT code, HSE06 single point of the perfect supercell for the step to the valence-band top (48 atoms, 1 k-point): 14 s on 16 vCPUs (Intel Xeon).", "Our DFT code, HSE06 single point with band edges for the step to the valence-band top (3 atoms, 392 k-points): 8 s on 16 vCPUs (Intel Xeon).", "Its runs, timed or not, include those on the perfect crystal, and the semilocal search for the defect's structures."]}}